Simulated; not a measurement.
{"formula": "CaMn2O4", "space_group": "Fddd", "property": "electric field gradients and quadrupole couplings", "method": {"name": "r²SCAN+U (U = 1.7 eV on Mn)", "program": "dft", "known_error": "In our tests on 74 crystals, none a known magnet or with a U, 83 quadrupole couplings lay typically 10% from the measured ones, but small ones can be far off, and in four salts with nearly degenerate d orbitals Fe's Mössbauer splittings were mostly 1.6 to 3 times too large."}, "notes": ["The gradients are for atoms at rest. Vzz is the tensor's principal value of largest size. A coupling is the size of eQVzz/h, for the isotope's tabulated quadrupole moment Q (Stone, IAEA, INDC(NDS)-0833, 2021).", "The gradients are those of the magnetic state, whose order, uneven filling of the orbitals or slight distortion can give a site a gradient or an asymmetry that the structure's symmetry forbids. Where it makes a site's atoms differ, the largest is given. An NQR line leaves out the hyperfine field of that order, which would split it.", "The remaining notes are on the crystal's structure and ground state.", "In our tests on oxides, the gap in r²SCAN with a U missed measured ones by 0.5 eV on average, and was about as often too wide as too narrow.", "r²SCAN+U can choose the wrong magnetic order, or give one to a crystal that really has none."], "caution": "Some of these results are doubtful; see the notes after them.", "values": {"sites": {"Ca": {"Vzz_1e21_V_per_m2": 5.84, "asymmetry": 0.04, "isotope": "43Ca", "quadrupole_coupling_size_MHz": 5.76, "highest_NQR_line_MHz": 1.23}, "Mn": {"Vzz_1e21_V_per_m2": 4.59, "asymmetry": 0.94, "Vzz_axis": "at 85° to its shortest bond (to O)", "isotope": "55Mn", "quadrupole_coupling_size_MHz": 36.6, "highest_NQR_line_MHz": 9.79}, "O": {"Vzz_1e21_V_per_m2": -4.51, "asymmetry": 0.46, "isotope": "17O", "quadrupole_coupling_size_MHz": 2.79, "highest_NQR_line_MHz": 0.806}}}, "structure": {"origin_choice": 2, "cell": {"a": 6.875, "b": 9.093, "c": 10.583}, "sites": [["Ca", "8a", 0.125, 0.125, 0.125], ["Mn", "16d", 0.5, 0.5, 0.5], ["O", "32h", 0.0234, 0.2909, 0.981]], "relaxed_in": "r²SCAN+U (U = 1.7 eV on Mn)", "starting_structure": "a calculated one from the Alexandria database"}, "ground_state": {"method": "r²SCAN+U", "program": "dft", "energy_above_hull_meV_per_atom": 50, "magnetic_order": "antiferromagnetic"}, "notes_on_the_results": {"notes": ["By Löwdin's projections, Mn's d orbitals hold 5.07 electrons, and dxy + dx²−y² − (dxz + dyz)/2 − dz² is −0.33, with z along the axis of Vzz. These counts move charge from anions to cations, so they compare only between sites with like neighbours, and to about 0.03 electron. A positive imbalance makes Vzz more positive, but uneven p orbitals, which aren't counted, often outweigh it.", "Where the asymmetry is near 1, Vzz's sign and axis say little.", "The remaining notes are on the crystal's structure and ground state.", "The crystal lies 50 meV per atom above another structure of this formula, a measured one (COD 9012372) in space group Pbcm.", "The electrons with a U may settle in several states, and this is the lowest that a search found in this cell."]}, "run_times": {"this_property": ["r²SCAN+U single point with electric field gradients (14 atoms, 256 k-points, spin-polarised): 20 s on 16 vCPUs (AMD EPYC).", "r²SCAN+U single point (14 atoms, 256 k-points, spin-polarised): 33 s on 16 vCPUs (AMD EPYC).", "Together these used 14 vCPU-minutes."]}}